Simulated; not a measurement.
{"material": "RuAl(110) on Mo₂N(100) (anti-anatase structure)", "family": "metal films on ceramics with which they would react", "design": {"metal": "RuAl(110)", "substrate": "Mo2N(100)"}, "interface": "RuAl(110) on Mo₂N(100) (anti-anatase structure)", "metal_structure": "caesium chloride", "model": "A clean film on a clean face, at 0 K. It is strained to a common cell with at least six of its atoms to a layer, and never to a smaller one or a multiple of that, even where the two lattices match, so it usually meets the face at many different sites. The work of adhesion is the work to part them, or twice the metal's surface energy if that is less. The contact angle follows from it by the Young–Dupré equation.", "method": "r²SCAN+rVV10 with PAW at 450 eV, in the DFT code. The learned potential PET-MAD searched for the face's reconstruction and the film's placing, and DFT relaxed the lowest that it found, with the ceramic's lower half held and the film's outer layers rigid. There is no dipole correction. Each material's crystal and surface energy, and an insulator's band edges, were calculated once beforehand, and aren't among this design's timed runs.", "check_against_measurements": {"summary": "This method failed its check. On 45 pairs that would react, changes in the work of adhesion were 1.3 J/m² from those of liquid drops, mostly read at second hand, where 0.45 was allowed and predicting none gives 0.94. Under half of the large changes had the right sign. The drops' works were divided by 0.78, for temperature. A real drop lies on the products of its reaction, while this film lies on the unreacted crystal. The angle was not scored, and the height and any barrier are unchecked.", "properties": {}}, "warnings": ["The film is perfectly ordered, and none of its elements is let gather at a face. Its contact angle is only formal."], "work_of_adhesion_J_per_m2": 3.89, "work_to_part_J_per_m2": 3.89, "work_to_part_before_sides_relax_J_per_m2": 4.57, "work_to_part_by_PET_MAD_J_per_m2": 3.26, "given_back_as_sides_relax_J_per_m2": {"film": 0.28, "ceramic": 0.4}, "contact_angle_degrees": 64, "metal_surface_energy_J_per_m2": 2.7, "ceramic_surface_energy_mean_of_both_faces_J_per_m2": 2.39, "first_layer_above_highest_ceramic_atom_angstrom": 2.26, "first_layer_to_nearest_ceramic_atom": {"Al–Mo": {"least_angstrom": 2.58, "mean_angstrom": 2.76, "film_atoms": 8, "film_atoms_near_the_least": 7, "near_means_within_angstrom": 0.35}, "Al–N": {"least_angstrom": 2.32, "mean_angstrom": 3.17, "film_atoms": 8, "film_atoms_near_the_least": 2, "near_means_within_angstrom": 0.35}, "Ru–Mo": {"least_angstrom": 2.35, "mean_angstrom": 2.56, "film_atoms": 8, "film_atoms_near_the_least": 7, "near_means_within_angstrom": 0.35}, "Ru–N": {"least_angstrom": 2.1, "mean_angstrom": 2.97, "film_atoms": 8, "film_atoms_near_the_least": 2, "near_means_within_angstrom": 0.35}}, "in_the_top_angstrom_of_a_cell_of_the_bare_face": "2 N and 4 Mo", "area_angstrom2": 100.7, "film_principal_strains": [0.0089, -0.0045], "angle_as_laid_between_film_shortest_in_plane_bond_and_face_shortest_repeat_degrees": 34.9, "k_mesh": [6, 1, 1], "crystals": ["Mo₂N is indexed in I41/amd, with a = 4.248 Å, c = 7.903 Å, as DFT relaxed it. It started from the Crystallography Open Database's entry 1541975, which PET-MAD relaxed first.", "RuAl is indexed in Pm-3m, with a = 2.977 Å, as DFT relaxed it. It started from the Crystallography Open Database's entry 1527371, which PET-MAD relaxed first."], "structure_relaxed_by_PET_MAD": {"cell_angstrom": [[4.248, 0.0, 0.0], [0.0, 23.71, 0.0], [0.0, 0.0, 26.191]], "elements": ["Mo", "Mo", "Mo", "Mo", "Mo", "Mo", "Mo", "Mo", "Mo", "Mo", "Mo", "Mo", "N", "N", "N", "N", "N", "N", "Mo", "Mo", "Mo", "Mo", "Mo", "Mo", "Mo", "Mo", "Mo", "Mo", "Mo", "Mo", "N", "N", "N", "N", "N", "N", "Mo", "Mo", "Mo", "Mo", "Mo", "Mo", "Mo", "Mo", "Mo", "Mo", "Mo", "Mo", "N", "N", "N", "N", "N", "N", "Mo", "Mo", "Mo", "Mo", "Mo", "Mo", "Mo", "Mo", "Mo", "Mo", "Mo", "Mo", "N", "N", "N", "N", "N", "N", "Al", "Al", "Al", "Al", "Al", "Al", "Al", "Al", "Ru", "Ru", "Ru", "Ru", "Ru", "Ru", "Ru", "Ru", "Al", "Al", "Al", "Al", "Al", "Al", "Al", "Al", "Ru", "Ru", "Ru", "Ru", "Ru", "Ru", "Ru", "Ru", "Al", "Al", "Al", "Al", "Al", "Al", "Al", "Al", "Ru", "Ru", "Ru", "Ru", "Ru", "Ru", "Ru", "Ru", "Al", "Al", "Al", "Al", "Al", "Al", "Al", "Al", "Ru", "Ru", "Ru", "Ru", "Ru", "Ru", "Ru", "Ru"], "positions_angstrom": [[2.125, 7.918, 5.732], [2.125, 15.821, 5.732], [2.125, 0.014, 5.732], [2.125, 4.14, 5.71], [2.125, 12.043, 5.71], [2.125, 19.947, 5.71], [0.0, 1.969, 5.732], [0.0, 9.873, 5.732], [0.0, 17.776, 5.732], [0.001, 5.746, 5.711], [0.001, 13.65, 5.711], [0.001, 21.553, 5.711], [2.124, 2.104, 5.5], [2.124, 10.008, 5.5], [2.124, 17.911, 5.5], [0.001, 23.587, 5.5], [0.001, 7.781, 5.5], [0.001, 15.684, 5.5], [0.0, 3.841, 7.729], [0.0, 11.745, 7.729], [0.0, 19.648, 7.729], [0.0, 0.11, 7.729], [0.0, 8.014, 7.729], [0.0, 15.917, 7.729], [2.124, 6.038, 7.729], [2.124, 13.941, 7.729], [2.124, 21.845, 7.729], [2.124, 1.866, 7.729], [2.124, 9.769, 7.729], [2.124, 17.672, 7.729], [0.0, 5.928, 7.729], [0.0, 13.831, 7.729], [0.0, 21.734, 7.729], [2.124, 3.952, 7.729], [2.124, 11.855, 7.729], [2.124, 19.758, 7.729], [2.124, 7.764, 9.818], [2.123, 15.621, 9.838], [2.124, 23.549, 9.98], [2.125, 4.033, 9.896], [2.124, 11.977, 9.931], [2.123, 19.841, 9.87], [0.003, 2.16, 9.955], [0.002, 10.096, 9.918], [0.0, 17.947, 9.87], [0.0, 5.858, 9.906], [0.001, 13.727, 9.926], [0.0, 21.679, 9.976], [2.126, 1.932, 9.853], [2.124, 9.861, 9.909], [2.122, 17.73, 9.842], [-0.002, 0.079, 9.912], [-0.005, 7.99, 9.827], [-0.007, 15.842, 9.871], [-0.0, 3.926, 11.93], [0.001, 11.875, 11.952], [-0.002, 19.477, 11.969], [0.001, -0.081, 12.046], [0.001, 8.012, 11.91], [-0.001, 16.072, 11.962], [2.124, 6.204, 11.976], [2.117, 13.89, 12.09], [2.122, 21.756, 11.965], [2.124, 2.114, 11.988], [2.129, 9.613, 12.125], [2.119, 17.621, 12.015], [-0.001, 5.983, 11.978], [-0.008, 13.97, 11.96], [-0.003, 21.571, 12.016], [2.123, 4.142, 12.086], [2.122, 11.755, 11.961], [2.12, 19.686, 12.029], [4.244, 23.816, 14.662], [4.244, 26.66, 14.427], [4.247, 29.777, 14.295], [4.245, 32.848, 14.353], [4.244, 35.711, 14.659], [4.243, 38.586, 14.446], [4.244, 41.546, 14.289], [4.245, 44.648, 14.408], [2.12, 22.472, 14.337], [2.12, 25.14, 14.288], [2.12, 28.166, 14.133], [2.12, 31.371, 14.102], [2.121, 34.363, 14.382], [2.12, 37.085, 14.522], [2.119, 39.991, 14.143], [2.119, 43.112, 14.095], [2.119, 23.817, 16.576], [2.12, 26.806, 16.44], [2.12, 29.764, 16.384], [2.119, 32.706, 16.445], [2.119, 35.666, 16.621], [2.12, 38.682, 16.508], [2.119, 41.596, 16.39], [2.119, 44.54, 16.431], [4.243, 22.297, 16.533], [4.244, 25.334, 16.527], [4.244, 28.289, 16.412], [4.244, 31.238, 16.404], [4.243, 34.166, 16.517], [4.244, 37.199, 16.558], [4.243, 40.138, 16.441], [4.243, 43.065, 16.409], [4.243, 23.823, 18.586], [4.243, 26.786, 18.586], [4.243, 29.75, 18.586], [4.243, 32.714, 18.586], [4.243, 35.678, 18.586], [4.243, 38.642, 18.586], [4.243, 41.605, 18.586], [4.243, 44.569, 18.586], [2.12, 22.341, 18.586], [2.12, 25.305, 18.586], [2.12, 28.268, 18.586], [2.12, 31.232, 18.586], [2.12, 34.196, 18.586], [2.12, 37.16, 18.586], [2.12, 40.123, 18.586], [2.12, 43.087, 18.586], [2.12, 23.823, 20.691], [2.12, 26.786, 20.691], [2.12, 29.75, 20.691], [2.12, 32.714, 20.691], [2.12, 35.678, 20.691], [2.12, 38.642, 20.691], [2.12, 41.605, 20.691], [2.12, 44.569, 20.691], [4.243, 22.341, 20.692], [4.243, 25.305, 20.692], [4.243, 28.268, 20.692], [4.243, 31.232, 20.692], [4.243, 34.196, 20.692], [4.243, 37.16, 20.692], [4.243, 40.123, 20.692], [4.243, 43.087, 20.692]]}, "structure_relaxed_by_DFT": {"cell_angstrom": [[4.248, 0.0, 0.0], [0.0, 23.71, 0.0], [0.0, 0.0, 26.191]], "elements": ["Mo", "Mo", "Mo", "Mo", "Mo", "Mo", "Mo", "Mo", "Mo", "Mo", "Mo", "Mo", "N", "N", "N", "N", "N", "N", "Mo", "Mo", "Mo", "Mo", "Mo", "Mo", "Mo", "Mo", "Mo", "Mo", "Mo", "Mo", "N", "N", "N", "N", "N", "N", "Mo", "Mo", "Mo", "Mo", "Mo", "Mo", "Mo", "Mo", "Mo", "Mo", "Mo", "Mo", "N", "N", "N", "N", "N", "N", "Mo", "Mo", "Mo", "Mo", "Mo", "Mo", "Mo", "Mo", "Mo", "Mo", "Mo", "Mo", "N", "N", "N", "N", "N", "N", "Al", "Al", "Al", "Al", "Al", "Al", "Al", "Al", "Ru", "Ru", "Ru", "Ru", "Ru", "Ru", "Ru", "Ru", "Al", "Al", "Al", "Al", "Al", "Al", "Al", "Al", "Ru", "Ru", "Ru", "Ru", "Ru", "Ru", "Ru", "Ru", "Al", "Al", "Al", "Al", "Al", "Al", "Al", "Al", "Ru", "Ru", "Ru", "Ru", "Ru", "Ru", "Ru", "Ru", "Al", "Al", "Al", "Al", "Al", "Al", "Al", "Al", "Ru", "Ru", "Ru", "Ru", "Ru", "Ru", "Ru", "Ru"], "positions_angstrom": [[2.125, 7.918, 5.732], [2.125, 15.821, 5.732], [2.125, 0.014, 5.732], [2.125, 4.14, 5.71], [2.125, 12.043, 5.71], [2.125, 19.947, 5.71], [0.0, 1.969, 5.732], [0.0, 9.873, 5.732], [0.0, 17.776, 5.732], [0.001, 5.746, 5.711], [0.001, 13.65, 5.711], [0.001, 21.553, 5.711], [2.124, 2.104, 5.5], [2.124, 10.008, 5.5], [2.124, 17.911, 5.5], [0.001, 23.587, 5.5], [0.001, 7.781, 5.5], [0.001, 15.684, 5.5], [0.0, 3.841, 7.729], [0.0, 11.745, 7.729], [0.0, 19.648, 7.729], [0.0, 0.11, 7.729], [0.0, 8.014, 7.729], [0.0, 15.917, 7.729], [2.124, 6.038, 7.729], [2.124, 13.941, 7.729], [2.124, 21.845, 7.729], [2.124, 1.866, 7.729], [2.124, 9.769, 7.729], [2.124, 17.672, 7.729], [0.0, 5.928, 7.729], [0.0, 13.831, 7.729], [0.0, 21.734, 7.729], [2.124, 3.952, 7.729], [2.124, 11.855, 7.729], [2.124, 19.758, 7.729], [2.124, 7.771, 9.818], [2.124, 15.65, 9.856], [2.124, 23.534, 9.943], [2.124, 4.026, 9.865], [2.124, 11.966, 9.954], [2.123, 19.862, 9.871], [-0.0, 2.112, 9.932], [-0.0, 10.072, 9.895], [0.0, 17.926, 9.904], [-0.0, 5.852, 9.91], [-0.001, 13.709, 9.937], [0.0, 21.594, 9.914], [2.124, 1.934, 9.865], [2.124, 9.881, 9.916], [2.124, 17.771, 9.853], [0.0, -0.005, 9.902], [0.0, 7.961, 9.841], [0.0, 15.813, 9.877], [-0.0, 3.874, 11.932], [-0.001, 11.835, 11.979], [0.0, 19.594, 11.98], [0.0, 0.082, 12.085], [-0.0, 7.966, 11.919], [-0.0, 16.052, 11.988], [2.124, 6.125, 11.938], [2.124, 13.944, 12.04], [2.124, 21.82, 11.92], [2.123, 2.013, 12.032], [2.123, 9.579, 12.059], [2.124, 17.675, 12.032], [-0.0, 5.929, 11.966], [0.001, 13.947, 11.934], [0.0, 21.713, 11.938], [2.123, 4.061, 12.046], [2.123, 11.769, 12.042], [2.125, 19.735, 12.051], [4.247, 23.773, 14.666], [4.247, 26.633, 14.426], [4.247, 29.77, 14.282], [4.247, 32.857, 14.334], [4.247, 35.729, 14.651], [4.247, 38.61, 14.448], [4.247, 41.561, 14.286], [4.247, 44.62, 14.458], [2.123, 22.438, 14.35], [2.123, 25.092, 14.299], [2.123, 28.142, 14.138], [2.123, 31.388, 14.067], [2.123, 34.404, 14.264], [2.123, 37.123, 14.528], [2.123, 40.01, 14.127], [2.123, 43.096, 14.123], [2.123, 23.794, 16.566], [2.123, 26.798, 16.428], [2.123, 29.757, 16.372], [2.123, 32.702, 16.408], [2.123, 35.646, 16.582], [2.123, 38.694, 16.493], [2.123, 41.588, 16.386], [2.123, 44.52, 16.429], [4.247, 22.285, 16.534], [4.247, 25.316, 16.508], [4.247, 28.275, 16.388], [4.247, 31.24, 16.367], [4.247, 34.165, 16.48], [4.247, 37.203, 16.54], [4.247, 40.136, 16.427], [4.247, 43.044, 16.408], [4.247, 23.814, 18.558], [4.247, 26.778, 18.558], [4.247, 29.742, 18.558], [4.247, 32.706, 18.558], [4.247, 35.67, 18.558], [4.247, 38.633, 18.558], [4.247, 41.597, 18.558], [4.247, 44.561, 18.558], [2.123, 22.332, 18.558], [2.123, 25.296, 18.558], [2.123, 28.26, 18.558], [2.123, 31.224, 18.558], [2.123, 34.188, 18.558], [2.123, 37.151, 18.558], [2.123, 40.115, 18.558], [2.123, 43.079, 18.558], [2.123, 23.814, 20.663], [2.123, 26.778, 20.663], [2.123, 29.742, 20.663], [2.123, 32.706, 20.663], [2.123, 35.67, 20.663], [2.123, 38.633, 20.663], [2.123, 41.597, 20.663], [2.123, 44.561, 20.663], [4.247, 22.332, 20.663], [4.247, 25.296, 20.663], [4.247, 28.26, 20.663], [4.247, 31.224, 20.663], [4.247, 34.188, 20.663], [4.247, 37.151, 20.663], [4.247, 40.115, 20.663], [4.247, 43.079, 20.663]]}, "notes_on_the_results": {"warnings": ["By PET-MAD's energies of known phases, these two would react, by 0.18 eV an atom. This is their contact before any new phase has grown."]}, "run_times": ["search of a film's placings with PET-MAD (136 atoms): 86 s on 16 vCPUs (Intel Xeon).", "r²SCAN+rVV10 relaxation of a slab, 5 runs (64 to 136 atoms): 55 to 528 s each on 16 vCPUs (Intel Xeon)."]}